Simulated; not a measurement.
{"material": "ZrO2 with Gd on 12.5% of the cation sites and compensating vacancies on 3.12% of the O sites, as a (111) film at 0% biaxial strain", "series": ["ZrO2 with 2n Gd on cation sites and n anion vacancies, in a cell of 32 formula units, as a (111) film at 0% strain: the number n changes", "Fluorite oxides with 4 Gd on cation sites and 2 anion vacancies, in a cell of 32 formula units, as a (111) film at 0% strain: the host changes", "ZrO2 with 4 X on cation sites and 2 anion vacancies, in a cell of 32 formula units, as a (111) film at 0% strain: the element X changes", "ZrO2 with 4 Gd on cation sites and 2 anion vacancies, in a cell of 32 formula units, as a (111) film: the strain changes"], "method": "Plane-wave PAW DFT in our DFT code, with static nuclei, in a neutral periodic cell of 32 formula units, Zr28Gd4O62. Structures were searched with the learned potential PET-MAD, which also proposed the steps, and relaxed on r²SCAN+rVV10's forces at the k-point (¼, ¼, ¼). Values in r²SCAN, PBEsol and LDA are each relaxed again in that functional, on its own lattice, and HSE06's are single points on the r²SCAN+rVV10 structures. Energies, gaps and charges are taken on four k-points that include Γ, after a search for lower electronic states, which also tries spin in the main method, and in the others if the gap is narrow. A gap is between the last filled and the first empty level there, a defect's included. The smooth cutoff is centred at 570 eV, or 510 eV in HSE06. The film is a bulk cell with no surfaces, whose plane is held at this strain from the same composition's stress-free polar phase (positive is tensile). It can stretch and shear out of that plane. The polar phase's long axis is a, its polar and spacer layers alternate along b, and its polar axis is c. Space groups are those of the pure oxides. Each phase was tested for a plateau by relaxing its atoms further, towards 0.001 eV/Å, and then its cell if they moved, and any fall of over 0.5 meV per formula unit was kept. The cations are in one fixed quasi-random arrangement. The 4f shell of Gd is held in the core. Coordinations are Hoppe's effective ones, with their weighted bond lengths. PET-MAD tried each compensating vacancy or guest anion on each site in turn, separately in each stress-free phase. With several such vacancies that reaches only a few of their arrangements, so a phase's lowest one may lie several to tens of meV per formula unit under the one that is given. The search for the tetragonal phase leans against forms in which Hf and Zr lose their eighth bond, and of two searches for a sevenfold phase, one that keeps it whole is preferred to one that half collapses. Each rival phase is clamped to the same plane, in the lowest of the orientations that fit it best. The polar phase has the film's named orientation, and is listed again in its own lowest one, which is the fair match for its rivals. Lattices are in the first one's axes. The orientations that are tried follow the pure phase's shape and symmetry, so with dopants or vacancies an untried one can lie lower. Only a second search, over more orientations, found the monoclinic phase. The first search's cell relaxed to a structure nearer to the tetragonal phase, and ended 84.9 meV per formula unit lower in r²SCAN+rVV10. The other methods keep the main one's orientations, which needn't be their lowest, as the functionals differ in how far they favour a denser one. A phase that wasn't found may last in an orientation that fits less well. Two cells' levels are lined up by the mean electrostatic potential at their O atoms. There is no vibrational, surface or interface energy.", "known_errors": ["The checks against measurements give mean differences, for r²SCAN+rVV10 unless another method is named. Our marks were set beforehand. A value's is in brackets, and changes between compositions or stresses have to be within 50% of their size, with 80% going the right way.", "The polar phase's lattice constants, against measured ones of HfO2 with Ce, Y or Zr and of ZrO2: 0.6% off on 16 values (mark 1%). This met our marks.", "The HSE06 gap, against a film of Hf0.5Zr0.5O2: 6% too high on 1 value (mark 10%). This met our marks.", "The tetragonal phase's energy over the monoclinic's at 0 K, against the heats of that change in hot HfO2 and ZrO2: 28% too high on 2 values (mark 30%); the change is 98% off. This missed our marks.", "Whether the dopants with which one lab found a high remanent polarisation (Y, La, Sr, Ba, Nd, Sm and Er) favour polar over monoclinic HfO2, at 6.25%, more than those with a low one (Al, Ga, In, Mg, Co and Ni): 42 of 42 pairs go the right way. This met our marks. The order within either group wasn't tested.", "Which way HfO2's phases move with more Y, Sr, Ba, Mg or Ce, against experiment: 5 of 6 go the right way. This met our marks. The wrong one is Mg's.", "Other dopants weren't checked, nor the effects of vacancies or strain.", "VASP's r²SCAN+rVV10 differs by 6% on 23 energies (of 36 meV per formula unit on average).", "In undoped crystals, on 33 energies (of 47 meV per formula unit on average), the differences from the RPA are 6% for r²SCAN+rVV10, 33% for r²SCAN, 13% for PBEsol, 35% for LDA and 50% for HSE06.", "A doped cell's stress-free phases are searched twice, the second time harder. So a lower form may remain.", "Another quasi-random arrangement of the dopants changed 84 energies between phases by 24% on average, and 28 meV per formula unit at most."], "doubts": ["Some of these results are doubtful; see the notes after them."], "energy_over_the_polar_phase_meV_per_formula_unit": {"monoclinic (P2₁/c)": {"r²SCAN+rVV10": 54.9, "r²SCAN": 56.0, "PBEsol": 51.7, "LDA": 56.3, "HSE06": 61.2, "methods_agree_on_the_sign": "yes"}, "antipolar orthorhombic (Pbca)": {"r²SCAN+rVV10": -17.6, "r²SCAN": -14.0, "PBEsol": -14.1, "LDA": -19.6, "HSE06": -12.2, "methods_agree_on_the_sign": "yes"}, "tetragonal (P4₂/nmc)": {"r²SCAN+rVV10": -50.8, "r²SCAN": -41.9, "PBEsol": -46.1, "LDA": -66.0, "HSE06": -41.0, "methods_agree_on_the_sign": "yes"}, "best-oriented polar": {"r²SCAN+rVV10": 0.0, "r²SCAN": 0.0, "PBEsol": 0.0, "LDA": 0.0, "HSE06": 0.0, "methods_agree_on_the_sign": "too close to tell"}}, "lowest_of_these": {"r²SCAN+rVV10": "tetragonal", "r²SCAN": "tetragonal", "PBEsol": "tetragonal", "LDA": "tetragonal", "HSE06": "tetragonal"}, "changes": {"from": "ZrO2 with Gd on 12.5% of the cation sites and compensating vacancies on 3.12% of the O sites, stress-free", "the monoclinic (P2₁/c) phase's energy over that of the polar phase in the film's named orientation, in meV per formula unit": {"r²SCAN+rVV10": 80.0, "r²SCAN": 93.8, "PBEsol": 90.2, "LDA": 83.3, "HSE06": 109.8, "methods_agree_on_the_sign": "yes", "note": "In the other case a lower cell wasn't counted."}, "the antipolar orthorhombic (Pbca) phase's energy over that of the polar phase in the film's named orientation, in meV per formula unit": {"r²SCAN+rVV10": -1.3, "r²SCAN": -1.5, "PBEsol": -1.3, "LDA": -0.2, "HSE06": -1.8, "methods_agree_on_the_sign": "too close to tell", "note": "In the other case a lower cell wasn't counted."}, "the tetragonal (P4₂/nmc) phase's energy over that of the polar phase in the film's named orientation, in meV per formula unit": {"methods_agree_on_the_sign": "yes", "note": "In the other case a lower cell wasn't counted."}, "the polar phase's gap, in eV": {"r²SCAN+rVV10": 0.0, "r²SCAN": -0.01, "PBEsol": 0.0, "LDA": 0.0, "HSE06": 0.0, "methods_agree_on_the_sign": "too close to tell", "note": "In the other case a lower cell wasn't counted."}, "the polar phase's last filled and first empty levels, in eV": {"HSE06": [0.0, 0.0]}}, "phases": {"polar orthorhombic (Pca2₁)": {"search": "PET-MAD relaxed 17 starts, of which 17 kept this phase, and r²SCAN+rVV10 refined 1.", "r²SCAN+rVV10": {"a_b_c_A": [5.29, 5.115, 5.174], "angles_deg": [89.9, 90.0, 90.0], "volume_per_cation_site_A3": 35.0, "by_element": {"Gd": {"coordination": 6.9, "bond_A": 2.332, "bader_charge_e": 2.22}, "Zr": {"coordination": 6.5, "bond_A": 2.138, "bader_charge_e": 2.68}, "O": {"coordination": 3.3, "bond_A": 2.152, "bader_charge_e": -1.35}}, "mean_anion_shifts_from_fluorite_A": {"tetragonal_along_a": 0.311, "polar_along_c": 0.238, "antipolar_along_c": 0.23}, "mean_stress_in_the_plane_GPa": 0.6, "rms_shift_from_the_pure_phase_A": 0.17}, "r²SCAN": {"a_b_c_A": [5.305, 5.127, 5.187], "angles_deg": [89.8, 90.0, 90.0]}, "PBEsol": {"a_b_c_A": [5.274, 5.104, 5.16], "angles_deg": [89.8, 90.0, 90.0]}, "LDA": {"a_b_c_A": [5.224, 5.07, 5.123], "angles_deg": [89.8, 90.0, 90.0]}, "gap_eV": {"r²SCAN+rVV10": 3.91, "r²SCAN": 3.97, "PBEsol": 3.49, "LDA": 3.49, "HSE06": 5.01}, "lowest_sites_found": [{"what": "anion vacancy", "bonded_sites": ["Zr", "Zr", "Zr"], "nearest_dopant_A": 3.5, "nearest_vacancy_A": 7.0}, {"what": "anion vacancy", "bonded_sites": ["Zr", "Zr", "Zr"], "nearest_dopant_A": 4.4, "nearest_vacancy_A": 7.0}]}, "monoclinic (P2₁/c)": {"search": "PET-MAD relaxed 14 starts, of which 6 kept this phase, and r²SCAN+rVV10 refined 7.", "r²SCAN+rVV10": {"a_b_c_A": [5.12, 5.323, 5.014], "angles_deg": [89.3, 93.7, 89.6], "volume_per_cation_site_A3": 34.09, "by_element": {"Gd": {"coordination": 6.6, "bond_A": 2.302, "bader_charge_e": 2.2}, "Zr": {"coordination": 6.4, "bond_A": 2.125, "bader_charge_e": 2.67}, "O": {"coordination": 3.3, "bond_A": 2.134, "bader_charge_e": -1.35}}, "mean_stress_in_the_plane_GPa": -6.8}, "r²SCAN": {"a_b_c_A": [5.144, 5.334, 5.023], "angles_deg": [89.3, 93.7, 89.5]}, "PBEsol": {"a_b_c_A": [5.109, 5.313, 4.997], "angles_deg": [89.3, 93.7, 89.5]}, "LDA": {"a_b_c_A": [5.052, 5.275, 4.965], "angles_deg": [89.3, 93.8, 89.6]}, "gap_eV": {"r²SCAN+rVV10": 3.96, "r²SCAN": 4.05, "PBEsol": 3.54, "LDA": 3.46, "HSE06": 5.06}, "last_filled_and_first_empty_levels'_shifts_from_the_polar_phase_eV": {"HSE06": [-0.15, -0.09]}, "lowest_sites_found": [{"what": "anion vacancy", "bonded_sites": ["Gd", "Zr", "Zr"], "nearest_dopant_A": 2.1, "nearest_vacancy_A": 5.6}, {"what": "anion vacancy", "bonded_sites": ["Zr", "Zr", "Zr"], "nearest_dopant_A": 3.5, "nearest_vacancy_A": 5.6}]}, "antipolar orthorhombic (Pbca)": {"search": "PET-MAD relaxed 22 starts, of which 22 kept this phase, and r²SCAN+rVV10 refined 3.", "r²SCAN+rVV10": {"a_b_c_A": [5.267, 5.095, 5.163], "angles_deg": [90.2, 90.3, 90.5], "volume_per_cation_site_A3": 34.64, "by_element": {"Gd": {"coordination": 6.8, "bond_A": 2.321, "bader_charge_e": 2.21}, "Zr": {"coordination": 6.6, "bond_A": 2.142, "bader_charge_e": 2.68}, "O": {"coordination": 3.4, "bond_A": 2.154, "bader_charge_e": -1.35}}, "mean_stress_in_the_plane_GPa": -0.2}, "r²SCAN": {"a_b_c_A": [5.279, 5.108, 5.177], "angles_deg": [90.2, 90.4, 90.5]}, "PBEsol": {"a_b_c_A": [5.251, 5.084, 5.15], "angles_deg": [90.2, 90.3, 90.5]}, "LDA": {"a_b_c_A": [5.195, 5.055, 5.115], "angles_deg": [90.1, 90.4, 90.5]}, "gap_eV": {"r²SCAN+rVV10": 4.11, "r²SCAN": 4.14, "PBEsol": 3.65, "LDA": 3.68, "HSE06": 5.22}, "last_filled_and_first_empty_levels'_shifts_from_the_polar_phase_eV": {"HSE06": [-0.06, 0.15]}, "lowest_sites_found": [{"what": "anion vacancy", "bonded_sites": ["Gd", "Zr", "Zr"], "nearest_dopant_A": 2.1, "nearest_vacancy_A": 5.3}, {"what": "anion vacancy", "bonded_sites": ["Zr", "Zr", "Zr"], "nearest_dopant_A": 3.6, "nearest_vacancy_A": 5.3}]}, "tetragonal (P4₂/nmc)": {"search": "PET-MAD relaxed 27 starts, of which 27 kept this phase, and r²SCAN+rVV10 refined 4.", "r²SCAN+rVV10": {"a_b_c_A": [5.164, 5.158, 5.166], "angles_deg": [89.5, 91.5, 90.9], "volume_per_cation_site_A3": 34.39, "by_element": {"Gd": {"coordination": 7.8, "bond_A": 2.37, "bader_charge_e": 2.22}, "Zr": {"coordination": 6.6, "bond_A": 2.153, "bader_charge_e": 2.69}, "O": {"coordination": 3.4, "bond_A": 2.173, "bader_charge_e": -1.36}}, "mean_stress_in_the_plane_GPa": 1.7, "rms_shift_from_the_pure_phase_A": 0.25, "share_of_Hf_and_Zr_with_eight_bonds_of_those_that_vacancies_allow": 0.62}, "r²SCAN": {"a_b_c_A": [5.176, 5.172, 5.181], "angles_deg": [89.4, 91.5, 90.9]}, "PBEsol": {"a_b_c_A": [5.148, 5.144, 5.151], "angles_deg": [89.5, 91.5, 91.0]}, "LDA": {"a_b_c_A": [5.109, 5.1, 5.105], "angles_deg": [89.7, 91.5, 91.0]}, "gap_eV": {"r²SCAN+rVV10": 4.35, "r²SCAN": 4.34, "PBEsol": 3.84, "LDA": 3.87, "HSE06": 5.49}, "last_filled_and_first_empty_levels'_shifts_from_the_polar_phase_eV": {"HSE06": [-0.06, 0.42]}, "lowest_sites_found": [{"what": "anion vacancy", "bonded_sites": ["Zr", "Zr", "Zr", "Zr"], "nearest_dopant_A": 4.2, "nearest_vacancy_A": 6.3}, {"what": "anion vacancy", "bonded_sites": ["Zr", "Zr", "Zr", "Zr"], "nearest_dopant_A": 4.2, "nearest_vacancy_A": 6.3}]}, "best-oriented polar": {"search": "PET-MAD relaxed 22 starts, of which 21 kept this phase, and r²SCAN+rVV10 refined 4.", "r²SCAN+rVV10": {"a_b_c_A": [5.29, 5.115, 5.174], "angles_deg": [89.9, 90.0, 90.0], "volume_per_cation_site_A3": 35.0, "by_element": {"Gd": {"coordination": 6.9, "bond_A": 2.332, "bader_charge_e": 2.21}, "Zr": {"coordination": 6.5, "bond_A": 2.138, "bader_charge_e": 2.68}, "O": {"coordination": 3.3, "bond_A": 2.152, "bader_charge_e": -1.35}}, "mean_stress_in_the_plane_GPa": 0.6}, "r²SCAN": {"a_b_c_A": [5.305, 5.127, 5.187], "angles_deg": [89.8, 90.0, 90.0]}, "PBEsol": {"a_b_c_A": [5.274, 5.104, 5.16], "angles_deg": [89.8, 90.0, 90.0]}, "LDA": {"a_b_c_A": [5.224, 5.07, 5.123], "angles_deg": [89.8, 90.0, 90.0]}, "gap_eV": {"r²SCAN+rVV10": 3.91, "r²SCAN": 3.97, "PBEsol": 3.49, "LDA": 3.49, "HSE06": 5.01}, "last_filled_and_first_empty_levels'_shifts_from_the_polar_phase_eV": {"HSE06": [0.0, 0.0]}}, "non-polar orthorhombic (Pbcn)": {"not_found": "It wasn't found without stress, so it wasn't tried as a film."}}, "r²SCAN+rVV10_structure_of_the_polar_phase": {"cell_A": [[10.58, 0.01, 0.016], [-0.007, 10.231, 0.016], [-0.007, 0.01, 10.349]], "fractional_positions": {"Gd": "0.0072 0.0044 0.0080; 0.2390 0.5088 0.2594; 0.5038 0.5107 0.5044; 0.4899 0.7475 0.7541", "Zr": "0.0191 0.0047 0.4996; 0.0043 0.2347 0.2567; 0.9874 0.2398 0.7525; 0.0144 0.5042 0.9988; 0.0100 0.5050 0.5058; 0.9839 0.7396 0.2515; 0.9829 0.7383 0.7513; 0.2394 0.0030 0.2505; 0.2334 0.0081 0.7508; 0.2661 0.2372 0.9972; 0.2698 0.2398 0.5017; 0.2338 0.5063 0.7538; 0.2616 0.7367 0.0001; 0.2442 0.7426 0.5194; 0.5144 0.0047 0.9967; 0.5300 0.0342 0.5040; 0.4829 0.2403 0.2395; 0.4851 0.2469 0.7519; 0.5177 0.5035 0.9962; 0.4870 0.7410 0.2314; 0.7349 0.0113 0.2475; 0.7367 0.0068 0.7425; 0.7559 0.2337 0.9830; 0.7739 0.2477 0.4923; 0.7251 0.5275 0.2602; 0.7368 0.5066 0.7456; 0.7661 0.7369 0.9920; 0.7635 0.7475 0.5015", "O": "0.1430 0.1428 0.1317; 0.1262 0.1420 0.3803; 0.1376 0.1388 0.6260; 0.1184 0.1456 0.8727; 0.0525 0.4028 0.1736; 0.1748 0.4039 0.4460; 0.0661 0.4050 0.6836; 0.1791 0.4039 0.9314; 0.1246 0.6494 0.1249; 0.1028 0.6434 0.3863; 0.1249 0.6358 0.6327; 0.1145 0.6378 0.8762; 0.0705 0.9083 0.1980; 0.1907 0.9091 0.4274; 0.0747 0.8958 0.6656; 0.1822 0.8961 0.9143; 0.3870 0.1007 0.1221; 0.3796 0.0911 0.3742; 0.3920 0.1194 0.6232; 0.3661 0.1022 0.8726; 0.3300 0.3368 0.1615; 0.4168 0.3400 0.4021; 0.3214 0.3457 0.6727; 0.4322 0.3381 0.9242; 0.3929 0.6037 0.1260; 0.3688 0.6673 0.3839; 0.3624 0.6110 0.6333; 0.3621 0.5991 0.8847; 0.3190 0.8398 0.1794; 0.3273 0.8646 0.6538; 0.4277 0.8393 0.9459; 0.6353 0.1369 0.1166; 0.6266 0.1528 0.3688; 0.6407 0.1542 0.6188; 0.6139 0.1371 0.8678; 0.5964 0.3959 0.1669; 0.6858 0.4070 0.4177; 0.5714 0.4082 0.6880; 0.6815 0.3998 0.9209; 0.6311 0.6460 0.1223; 0.6172 0.6532 0.3654; 0.6434 0.6430 0.6230; 0.6234 0.6305 0.8805; 0.5709 0.9097 0.1742; 0.6653 0.9066 0.4149; 0.5796 0.9202 0.6572; 0.6748 0.8980 0.9112; 0.8739 0.1521 0.1335; 0.8734 0.1037 0.3753; 0.8905 0.1076 0.6236; 0.8579 0.1082 0.8696; 0.9287 0.3483 0.4077; 0.8245 0.3461 0.6644; 0.9255 0.3396 0.9285; 0.8747 0.6000 0.1287; 0.8605 0.6133 0.3795; 0.8838 0.6095 0.6262; 0.8667 0.5981 0.8749; 0.8259 0.8562 0.1613; 0.9269 0.8464 0.4245; 0.8226 0.8458 0.6699; 0.9231 0.8305 0.9159"}}, "notes_on_the_results": {"doubts": ["Of two searches for the stress-free polar phase, before any neutral vacancy was added, the less distorted cell was kept, which lay 16% of the way to another phase or variant. The other, at 45%, was 22 meV per formula unit lower in r²SCAN+rVV10.", "The cell that is listed as tetragonal is so only on average. It has distorted with the cell's own period, and only 62% of the Hf and Zr that could have eight bonds keep them. An undistorted tetragonal phase would lie higher."]}, "run_times": ["one phase's search with PET-MAD, and its r²SCAN+rVV10 relaxations in our DFT code, 10 runs (94 atoms): 1,242 to 8,361 s each on 4 vCPUs (AMD EPYC).", "tighter r²SCAN+rVV10 relaxations of the phases in our DFT code, 6 runs (94 atoms): 49 to 84 s each on 8 vCPUs (AMD EPYC, AMD EPYC 9755, Intel Xeon).", "one phase's r²SCAN+rVV10 relaxations in our DFT code as a clamped film, with starts and steps from PET-MAD, 6 runs (94 atoms): 127 to 659 s each on 8 vCPUs (AMD EPYC, AMD EPYC 9755, Intel Xeon).", "r²SCAN+rVV10 single points in our DFT code, with a search for lower electronic states and Bader charges (94 atoms): 880 s on 8 vCPUs (AMD EPYC).", "the phases, bands and saddle relaxed again in r²SCAN, in our DFT code, with steps from PET-MAD, 2 runs (94 atoms): 106 to 352 s each on 8 vCPUs (AMD EPYC, AMD EPYC 9755).", "tighter r²SCAN relaxations of the phases in our DFT code, 2 runs (94 atoms): 36 to 235 s each on 8 vCPUs (AMD EPYC, AMD EPYC 9755).", "r²SCAN single points in our DFT code, with a search for lower electronic states (94 atoms): 365 s on 8 vCPUs (Intel Xeon).", "the phases, bands and saddle relaxed again in PBEsol, in our DFT code, with steps from PET-MAD, 2 runs (94 atoms): 69 to 150 s each on 8 vCPUs (AMD EPYC, AMD EPYC 9755).", "tighter PBEsol relaxations of the phases in our DFT code, 2 runs (94 atoms): 32 to 223 s each on 8 vCPUs (AMD EPYC, AMD EPYC 9755).", "PBEsol single points in our DFT code, with a search for lower electronic states (94 atoms): 175 s on 8 vCPUs (AMD EPYC).", "the phases, bands and saddle relaxed again in LDA, in our DFT code, with steps from PET-MAD, 2 runs (94 atoms): 74 to 262 s each on 8 vCPUs (AMD EPYC, AMD EPYC 9755).", "tighter LDA relaxations of the phases in our DFT code, 2 runs (94 atoms): 31 to 141 s each on 8 vCPUs (AMD EPYC, AMD EPYC 9755).", "LDA single points in our DFT code, with a search for lower electronic states (94 atoms): 156 s on 8 vCPUs (AMD EPYC).", "HSE06 single points in our DFT code, with a search for lower electronic states, 2 runs (94 atoms): 41 to 45 s each on one H100."]}